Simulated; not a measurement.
{"series": "dissociative adsorption, as the face changes (reaction: In(CH₃)₃(g) → In(CH₃)₂* + CH₃*; crystal: InN; cover of the other sites: none)", "what_changes": "the face", "about": "These values are gathered from the members' own records, and the series may have further members that aren't given here. A pair of members is compared in the methods that have both. The methods disagree on it if two put it in opposite orders, each by more than any stated margin, and it's otherwise too close to tell if one is within that margin. Signs are counted likewise. A percentage is null where the mean size is within the margin. Agreement between methods doesn't show that they're right.", "quantities": [{"quantity": "the largest rise on the whole way from the reactants to the products, any desorption included, in eV", "methods_and_checks": ["Plane-wave PAW DFT on slabs in the DFT code, with no zero-point terms. A learned potential proposed the structures, r²SCAN+rVV10 converged them, and any other method is a single point on those. This sort of step missed our check against measurements. Against 3 measured activation energies of hydrides' and HCl's sticking on Si(001) and Ge(001), with zero-point terms added and the lowest of our mechanisms for each, r²SCAN+rVV10 was off by 0.33 eV on average (98% of their mean size), and too low in each. On the same structures the error was 0.26 eV (77%) in HSE06-D3(BJ), 0.21 eV (62%) in rev-vdW-DF2, 0.19 eV (57%) in RPBE. An apparent activation energy of sticking is only a rough measure of the saddle's energy from the gas. RPBE has no dispersion term, so can put a state that dispersion binds, as it does a large adsorbed molecule, far too high. The methods' agreement is therefore also counted without it."], "members": [{"member": "(000-1)-2×2 with metal adatoms, at an adatom and the nearest rest atom (bare In and bare N)", "note": "No saddle was found.", "r²SCAN+rVV10": 0.0}, {"member": "(0001)-2×2 with metal adatoms, at an adatom and the nearest rest atom (bare In and bare In)", "note": "No path was found."}, {"member": "(10-10), at two bonded surface atoms (bare In and bare N)", "note": "A path with no barrier was found. The rise from the adsorbed complex is unknown."}, {"member": "(11-20), at two bonded surface atoms (bare In and bare N)", "note": "No saddle was found. Its own record lists a doubt. In its lowest product a fragment is also bonded to a further atom of the surface, and other members may have missed such a form. Its reaction energy is for the product in which In(CH₃)₂ goes to the In atom and CH₃ to the N atom, and its other values are for a path on which In(CH₃)₂ goes to the N atom and CH₃ to the In atom.", "r²SCAN+rVV10": 0.0}]}, {"quantity": "the adsorption energy, in eV", "methods_and_checks": ["Plane-wave PAW DFT on slabs in the DFT code, with no zero-point terms. A learned potential proposed the structures, r²SCAN+rVV10 converged them, and any other method is a single point on those. This sort of step missed our check against measurements. Against 3 measured activation energies of hydrides' and HCl's sticking on Si(001) and Ge(001), with zero-point terms added and the lowest of our mechanisms for each, r²SCAN+rVV10 was off by 0.33 eV on average (98% of their mean size), and too low in each. On the same structures the error was 0.26 eV (77%) in HSE06-D3(BJ), 0.21 eV (62%) in rev-vdW-DF2, 0.19 eV (57%) in RPBE. An apparent activation energy of sticking is only a rough measure of the saddle's energy from the gas. RPBE has no dispersion term, so can put a state that dispersion binds, as it does a large adsorbed molecule, far too high. The methods' agreement is therefore also counted without it."], "members": [{"member": "(000-1)-2×2 with metal adatoms, at an adatom and the nearest rest atom (bare In and bare N)", "r²SCAN+rVV10": -2.56, "HSE06-D3(BJ)": -2.8, "rev-vdW-DF2": -1.91, "RPBE": -0.68}, {"member": "(10-10), at two bonded surface atoms (bare In and bare N)", "r²SCAN+rVV10": -2.04, "HSE06-D3(BJ)": -2.1, "rev-vdW-DF2": -1.62, "RPBE": -0.45}], "agreement": {"margin": 0.03, "all methods but RPBE": {"on_each_member's_sign": {"agree": 2, "disagree": 0}, "on_each_pair's_order": {"agree": 1, "disagree": 0}}, "all methods": {"on_each_member's_sign": {"agree": 2, "disagree": 0}, "on_each_pair's_order": {"agree": 1, "disagree": 0}}, "HSE06-D3(BJ) against r²SCAN+rVV10": {"on_each_member's_sign": {"agree": 2, "disagree": 0}, "on_each_pair's_order": {"agree": 1, "disagree": 0}, "mean_difference": -0.15, "mean_absolute_difference_as_percent_of_the_mean_size": 6.5, "mean_absolute_difference_in_changes_between_members_as_percent_of_their_mean_size": 34.6}, "rev-vdW-DF2 against r²SCAN+rVV10": {"on_each_member's_sign": {"agree": 2, "disagree": 0}, "on_each_pair's_order": {"agree": 1, "disagree": 0}, "mean_difference": 0.535, "mean_absolute_difference_as_percent_of_the_mean_size": 23.3, "mean_absolute_difference_in_changes_between_members_as_percent_of_their_mean_size": 44.2}, "RPBE against r²SCAN+rVV10": {"on_each_member's_sign": {"agree": 2, "disagree": 0}, "on_each_pair's_order": {"agree": 1, "disagree": 0}, "mean_difference": 1.73, "mean_absolute_difference_as_percent_of_the_mean_size": 75.4, "mean_absolute_difference_in_changes_between_members_as_percent_of_their_mean_size": 55.8}}}, {"quantity": "the reaction energy, in eV", "methods_and_checks": ["Plane-wave PAW DFT on slabs in the DFT code, with no zero-point terms. A learned potential proposed the structures, r²SCAN+rVV10 converged them, and any other method is a single point on those. This sort of step missed our check against measurements. Against 3 measured activation energies of hydrides' and HCl's sticking on Si(001) and Ge(001), with zero-point terms added and the lowest of our mechanisms for each, r²SCAN+rVV10 was off by 0.33 eV on average (98% of their mean size), and too low in each. On the same structures the error was 0.26 eV (77%) in HSE06-D3(BJ), 0.21 eV (62%) in rev-vdW-DF2, 0.19 eV (57%) in RPBE. An apparent activation energy of sticking is only a rough measure of the saddle's energy from the gas. RPBE has no dispersion term, so can put a state that dispersion binds, as it does a large adsorbed molecule, far too high. The methods' agreement is therefore also counted without it."], "members": [{"member": "(000-1)-2×2 with metal adatoms, at an adatom and the nearest rest atom (bare In and bare N)", "r²SCAN+rVV10": -3.35, "HSE06-D3(BJ)": -3.69, "rev-vdW-DF2": -2.88, "RPBE": -1.97}, {"member": "(0001)-2×2 with metal adatoms, at an adatom and the nearest rest atom (bare In and bare In)", "note": "Its value was withheld."}, {"member": "(10-10), at two bonded surface atoms (bare In and bare N)", "r²SCAN+rVV10": -2.6, "HSE06-D3(BJ)": -2.74, "rev-vdW-DF2": -2.27, "RPBE": -1.27}, {"member": "(11-20), at two bonded surface atoms (bare In and bare N)", "note": "Its own record lists a doubt. In its lowest product a fragment is also bonded to a further atom of the surface, and other members may have missed such a form. Its reaction energy is for the product in which In(CH₃)₂ goes to the In atom and CH₃ to the N atom, and its other values are for a path on which In(CH₃)₂ goes to the N atom and CH₃ to the In atom.", "r²SCAN+rVV10": -2.84, "HSE06-D3(BJ)": -2.99, "rev-vdW-DF2": -2.5, "RPBE": -1.15}], "agreement": {"margin": 0.03, "all methods but RPBE": {"on_each_member's_sign": {"agree": 3, "disagree": 0}, "on_each_pair's_order": {"agree": 3, "disagree": 0}}, "all methods": {"on_each_member's_sign": {"agree": 3, "disagree": 0}, "on_each_pair's_order": {"agree": 2, "disagree": 1}}, "HSE06-D3(BJ) against r²SCAN+rVV10": {"on_each_member's_sign": {"agree": 3, "disagree": 0}, "on_each_pair's_order": {"agree": 3, "disagree": 0}, "mean_difference": -0.21, "mean_absolute_difference_as_percent_of_the_mean_size": 7.2, "mean_absolute_difference_in_changes_between_members_as_percent_of_their_mean_size": 26.7}, "rev-vdW-DF2 against r²SCAN+rVV10": {"on_each_member's_sign": {"agree": 3, "disagree": 0}, "on_each_pair's_order": {"agree": 3, "disagree": 0}, "mean_difference": 0.38, "mean_absolute_difference_as_percent_of_the_mean_size": 13.0, "mean_absolute_difference_in_changes_between_members_as_percent_of_their_mean_size": 18.7}, "RPBE against r²SCAN+rVV10": {"on_each_member's_sign": {"agree": 3, "disagree": 0}, "on_each_pair's_order": {"agree": 2, "disagree": 1}, "mean_difference": 1.47, "mean_absolute_difference_as_percent_of_the_mean_size": 50.1, "mean_absolute_difference_in_changes_between_members_as_percent_of_their_mean_size": 48.0}}}]}